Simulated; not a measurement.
{"fragment": "Ir(acac)(CO)2", "formula": "IrC7H7O4", "covered_by": "H*, 10 in the cell, or 5.5 a nm²", "abbreviations": {"acac": "acetylacetonate, C5H7O2"}, "face": "Ir(211)", "about": "Part of a network of reactions for the thermal atomic layer deposition of Ir on itself. The slab was cut from the crystal at rev-vdW-DF2's lattice (a = 3.859 Å), and is 8.5 Å thick, with its lowest 50% of atoms held. It has (111) terraces three atoms wide, between (100) steps. In rev-vdW-DF2's tests of this slab with Cl, CO and an adatom, a finer k-mesh than the energies' moved an energy of adsorption by up to 0.008 eV (0.4%), a wider cell (where the site was the same) by 0.009 eV (0.5%), and more held layers by 0.02 eV (1.2%), where the percentages are of those energies' mean size.", "method": "Plane-wave PAW DFT in our DFT code. rev-vdW-DF2 made the structures and vibrations, from starts that learned potentials proposed, and r²SCAN+rVV10, optB88-vdW and RPBE are single points on those structures. optB88-vdW is close kin to rev-vdW-DF2, so their agreement shows little. RPBE has no dispersion, so it binds large fragments too weakly, to the slab and to each other. A star marks what is adsorbed. Energies are electronic, with no zero-point energy unless they say so. PET-MAD ran with D3 dispersion. The slab is Ir120, with its lowest 60 atoms held, in a cell of 1.82 nm² by 30 Å, with a dipole correction. Its k-mesh is 2×2 shifted for structures and 2×2 shifted for energies, which are extrapolated from a Gaussian smearing of 0.2 eV. Each energy had a search for lower electronic states. rev-vdW-DF2's also tested for a magnet, and the other methods have spin only where it found one. In a bond or a structure the slab's atoms are marked (s) and the layer's (l), and z is from the slab's highest atom under the layer alone. Atoms count as bonded within 1.22 times the sum of their covalent radii plus 0.1 Å, and hollows of different stacking aren't told apart. Wavenumbers are with the slab held still, so by the reduced mass the stretch of a bond to one of its atoms is too low, by up to about half where that atom is much the lighter. The layer is held still too, so the stretch of a heavy atom's bond to one of its light atoms can be several times too low. The layer's copies are spectators, and whatever the equation names is added to them. Every structure has that same count, which stay whole on the slab but are arranged anew, and its energy is taken against the layer alone, as its own search arranged it, which needn't be the lowest way. What is added can squeeze the spectators into the rest of a small cell, which can cost more than on a wide face at this coverage. Only a metal atom that is added, bare or in a complex, may bond to spectators, and not if one of its ligands is their like. Any other bond to one counts as another species, and so as another step. Whether such a layer would form, or last at a process's temperature, isn't tested here.", "the_layer_alone_in_rev-vdW-DF2": {"copies_by_their_bonds": {"H to 2 Ir": 10}}, "known_errors": ["Against 9 binding energies of H, O and small molecules on Ru, Rh and Ir, derived from measurements, the mean absolute error was 0.33 eV (29% of the mean size) in rev-vdW-DF2, 0.49 (43%) in r²SCAN+rVV10, 0.33 (29%) in optB88-vdW and 0.29 (25%) in RPBE. In rev-vdW-DF2, all of them were too strong. RPBE's error is mostly that of NH₃ and two alkanes, which it binds too weakly or not at all. In rev-vdW-DF2, 7 differences between them of over 0.2 eV (0.61 on average) were 25% off, and 100% had the right sign. So rev-vdW-DF2 missed our pass mark (0.2 eV and 25%, with differences under 50% off and 85% right in sign). Trends between faces are barely tested. No measured case had a halogen, a precursor or a large ligand, or was on Mo or a compound.", "In all 26 whole reactions that were checked against tabulated enthalpies (of metal halides, carbonyls and RuO₄), all four methods put the way from the gaseous precursor to the film too far uphill, by a mean 1.6 to 1.9 eV a molecule (47% to 57% of the mean size). Their spread doesn't show this error, and how it's shared among the steps is unknown.", "That check is of clean faces. Among spectators only two values were checked, water's binding among O on Ru and CO's barrier to burning among O on Rh (with 0.44 of a layer, against the measured 0.5), and the mean absolute error was 0.18 eV (20% of the mean size) in rev-vdW-DF2, 0.33 (37%) in r²SCAN+rVV10, 0.18 (21%) in optB88-vdW and 0.27 (30%) in RPBE. These are too few for a pass.", "A lower arrangement may exist. A fragment that is no step's reactant has seldom had such a start.", "Of 161 random states and tops on covered faces, a search twice as long from another seed found one lower by over 0.1 eV for 29 (18%), by 1.12 eV at most, and only a higher one for 25. It found one for 1 of the 2 that had none.", "In 14 random cases with no spin in the narrower cells, VASP's r²SCAN+rVV10 gave the saddles' heights over their two ends within 0.008 eV of this program's on average (1.0% of their mean size), and 0.04 eV at worst."], "search": "The learned potential PET-MAD relaxed 56 starts, and then 32 changes to the lowest. The starts brought the free molecule down onto the layer or into a hole in it, or took its poses from the clean face, so a lower form may lie behind a barrier. Some were set aside, as it broke up (2 starts). Another learned potential relaxed the lowest again. DFT relaxed 6 of the proposed structures. The given state is from one that was taken from the path of a step.", "reaction": "Ir(acac)(CO)2(g) → Ir(acac)(CO)2*", "its_energy_eV": {"covered": {"rev-vdW-DF2": -2.86, "r²SCAN+rVV10": -3.56, "optB88-vdW": -2.71, "RPBE": -0.4, "range": "3.16 eV, 133% of their mean size (0.85 eV without RPBE)", "signs": "agree"}, "clean": {"rev-vdW-DF2": -4.36, "r²SCAN+rVV10": -5.1, "optB88-vdW": -4.24, "RPBE": -1.97}}, "rise_from_the_clean_face_eV": {"rev-vdW-DF2": 1.5, "r²SCAN+rVV10": 1.54, "optB88-vdW": 1.53, "RPBE": 1.58, "range": "0.08 eV, 5% of their mean size (0.04 eV without RPBE)", "signs": "agree"}, "entrance": "PET-MAD pressed the molecule through the layer onto the slab and lifted it off in several ways, and DFT relaxed only the highest point of the lowest one or two, with the height of its centre held and springs that keep its bonds from stretching far, which can raise it. A point whose layer then moved by over 0.8 Å is passed over, so the easiest way in may be lower. It lay 2.9 Å from the slab, and at -0.70 eV against the free molecule in rev-vdW-DF2. So no clear barrier over the gas was seen, but the potential may hide one further in.", "in_rev-vdW-DF2": {"bonded": "Ir to 5 Ir; O to 1 Ir; C to 1 Ir (×2)", "bonded_on_the_clean_face": "Ir to 5 Ir; C to 1 Ir (×3); O to 1 Ir", "bonds_to_the_slab_Å": {"Ir1–Ir(s)": [2.63, 2.75, 2.76, 2.78, 2.83], "O7–Ir(s)": [2.17], "C8–Ir(s)": [2.18], "C16–Ir(s)": [1.97]}, "own_bonds_Å": {"C2–C6": 1.49, "C6–O7": 1.26, "C6–C8": 1.46, "C8–C10": 1.48, "C10–C11": 1.5, "Ir1–O15": 2.14, "C10–O15": 1.26, "Ir1–C16": 2.13, "C16–O17": 1.18, "Ir1–C18": 1.88, "C18–O19": 1.16}, "bader_charge_e": -0.17, "bader_charges_e": {"Ir1": 0.47, "C2": 0.01, "C6": 0.81, "O7": -1.07, "C8": -0.14, "C10": 0.83, "C11": 0.01, "O15": -1.05, "C16": 0.8, "O17": -1.09, "C18": 0.97, "O19": -1.09}, "work_function_eV": {"the_layer_alone": 5.71, "with_it": 5.01}, "wavenumbers_cm-1": "43 50 62 66 74 89 97 99 104 117 128 131 178 192 227 236 252 290 296 394 400 425 445 462 484 498 512 589 593 629 784 872 932 967 981 995 1015 1171 1219 1322 1335 1356 1394 1399 1412 1414 1492 1523 1789 1983 2936 2949 2991 2999 3012 3057 3064", "to_the_nearest_spectators_Å": ["O7–H(l) 2.53", "C10–H(l) 2.96", "C16–H(l) 3.24"], "structure_Å": "Ir1 0.00 0.00 0.89; C2 -4.93 1.44 3.16; H3 -5.85 2.02 3.07; H4 -5.09 0.42 2.76; H5 -4.65 1.32 4.22; C6 -3.81 2.09 2.41; O7 -3.99 3.27 1.97; C8 -2.55 1.39 2.19; H9 -2.55 0.39 2.64; C10 -1.30 2.09 2.57; C11 -1.29 3.37 3.35; H12 -1.87 3.25 4.28; H13 -0.25 3.64 3.59; H14 -1.76 4.18 2.78; O15 -0.19 1.56 2.33; C16 -1.24 -1.45 1.84; O17 -1.32 -1.80 2.97; C18 1.41 -0.69 1.91; O19 2.18 -1.09 2.67; Ir(s) 0.30 -1.18 -1.45; Ir(s) -0.25 1.51 -1.41; Ir(s) 2.18 0.61 -0.73; Ir(s) -2.48 1.05 0.03; Ir(s) -2.00 -1.68 0.04; Ir(s) -3.09 3.74 0.05; H(l) -2.83 5.31 1.02; H(l) -1.28 3.94 0.26; H(l) 0.27 -3.84 0.26"}, "doubts": ["Some of these results are doubtful; see the notes after them."], "notes_on_the_results": {"doubts": ["In rev-vdW-DF2 4 of 6 starts of Ir(acac)(CO)2* didn't stay as they were. The lowest of those became Ir(acac)(CO)* + CO*, 0.54 eV below the given state, which may be short-lived."]}, "run_times": ["a search for a fragment's layers with the learned potential PET-MAD (163 atoms): 3,599 s on 16 vCPUs (AMD EPYC).", "anneals by molecular dynamics, and relaxations with a learned potential, and not DFT (130 atoms): 64 s on one shared H100.", "relaxations with a learned potential, and not DFT, 2 runs (130 to 149 atoms): 1 to 7 s each on one shared H100.", "rev-vdW-DF2 relaxation of a slab in our DFT code, 15 runs (130 to 149 atoms): 131 to 4,548 s each on 16 vCPUs (AMD EPYC, Intel Xeon).", "rev-vdW-DF2 single point on a slab in our DFT code, with a search for lower electronic states, 8 runs (130 to 149 atoms): 92 to 1,194 s each on 16 vCPUs (AMD EPYC, Intel Xeon).", "a search for a fragment's poses with the learned potential PET-MAD (139 atoms): 2,344 s on 16 vCPUs (Intel Xeon).", "a search for a fragment's poses among spectators with the learned potential PET-MAD (149 atoms): 1,600 s on 16 vCPUs (AMD EPYC).", "r²SCAN+rVV10 single point on a slab in our DFT code, with a search for lower electronic states, 5 runs (130 to 149 atoms): 235 to 934 s each on 16 vCPUs (AMD EPYC, Intel Xeon).", "optB88-vdW single point on a slab in our DFT code, with a search for lower electronic states, 5 runs (130 to 149 atoms): 80 to 349 s each on 16 vCPUs (AMD EPYC, Intel Xeon).", "RPBE single point on a slab in our DFT code, with a search for lower electronic states, 5 runs (130 to 149 atoms): 65 to 115 s each on 16 vCPUs (AMD EPYC, Intel Xeon).", "rev-vdW-DF2 force constants of an adsorbate by finite differences in our DFT code, 8 runs (149 atoms): 1,279 to 2,276 s each on 16 vCPUs (AMD EPYC, Intel Xeon).", "rev-vdW-DF2 relaxation with a molecule's height held in our DFT code, with the learned potential PET-MAD choosing the steps (149 atoms): 938 s on 16 vCPUs (AMD EPYC)."]}